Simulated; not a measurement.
{"material": "amorphous Ge₂Sm₂O₇ on GaN", "family": "amorphous insulators on GaN and silicon carbide", "design": {"channel": "GaN", "host": "Sm", "guest": "Ge", "share": 0.5, "nitrogen": 0}, "what": "one cell of amorphous Ge₂Sm₂O₇", "formula": "Sm18Ge18O63", "method": "Quenched from the melt with the learned potential PET-MAD, which also gave the vibrations, and relaxed with its cell in r²SCAN (our DFT code). The gap with vibrations is from one snapshot, so its difference from the gap at rest is noisy. A gap is at Γ. It passes over one filled level for every 20 anions, and up to as many empty ones that are spread over fewer than ten atoms. The optical permittivity is from r²SCAN in VASP.", "check_against_measurements": {"summary": "Barriers for holes were compared with 18 photoemission values from three groups, mostly of simple oxides on GaN. A change of insulator within one group's values was 0.63 eV off, against 1.03 eV for predicting no change, but among the metal oxides alone it was hardly better than predicting no change. Barriers for electrons failed the same check (1.6 eV off, no better than no change), and oxynitrides, the interface's own dipole and the other properties are unchecked.", "properties": {"barrier for holes": {"bar": "missed, with an error in a change of 0.63 eV, where 0.5 was allowed and predicting no change gives 1.03", "least_change_taken_as_resolved": "0.65 eV"}}, "failed": {"barrier for electrons": "an error in a change of 1.63 eV, against a bar of 0.50 and 1.60 for predicting no change"}}, "known_limit": "Against 12 measured cases on GaN and SiC, ten of this method's conduction edges were within about 0.8 eV, as often high as low. MgO's was about 3 eV too low, and that of an oxide of Al and Ti 1.5 eV too high. So a change in the barrier for electrons between insulators was no better than predicting none. Where our DFT code holds a lanthanide's 4f shell in the core, it uses pslibrary's PAW files with an added f projector. That projector was set by agreement with VASP, so a repeat in VASP isn't wholly independent.", "caveats": ["The learned potential treated Sm as Y. DFT has Sm with its 4f shell in the core, so the edges leave out any 4f levels.", "By our own rule, a cell is partly crystallised if its cations' strongest Bragg peak is over half a perfect crystal's. Glassy ones have 0.15 to 0.4 of it, and some lie between.", "The hybrid's gaps of these glasses can miss those of real films by about 2 eV either way. Silica's is 9.9 eV against a measured 8.9 (Afanas'ev and Stesmans, 2000), and MgO's barriers on GaN are 2.3 eV for holes and 0.1 for electrons, against a measured 1.2 and 2.8 (Supardan and colleagues, 2019)."], "quench_ps": 13.8, "partly_crystallised": false, "density_g_cm3": 5.29, "optical_permittivity_zz": 3.177, "gap_ev": {"r2scan": 3.829, "hse06": 4.938, "dielectric_dependent_pbe0": 6.327, "dielectric_dependent_pbe0_with_vibrations": 5.843}, "cations": {"Ge": {"anions_around": 4.222, "median_bond_angstrom": 1.759}, "Sm": {"anions_around": 6.611, "median_bond_angstrom": 2.36}}, "largest_force_left_ev_angstrom": 0.05, "structure_from_learned_potential": {"lattice_angstrom": [[11.484, 0.0, 0.0], [0.0, 11.484, 0.0], [0.0, 0.0, 11.484]], "sites_fractional": [["Ge", 0.2255, 0.4651, 0.0382], ["Ge", 0.1048, 0.4448, 0.6138], ["Ge", 0.696, 0.3688, 0.6996], ["Sm", 0.587, 0.0927, 0.1151], ["Sm", 0.3182, 0.2928, 0.2211], ["O", 0.5938, 0.2545, 0.7038], ["O", 0.5466, 0.9553, 0.95], ["Ge", 0.8303, 0.8297, 0.364], ["O", 0.0895, 0.1456, 0.9454], ["O", 0.5591, 0.9446, 0.2331], ["O", 0.4446, 0.0653, 0.7056], ["O", 0.5514, 0.6877, 0.238], ["O", 0.6899, 0.5445, 0.1306], ["Ge", 0.8924, 0.023, 0.1603], ["O", 0.7764, 0.33, 0.8256], ["O", 0.0254, 0.9743, 0.1062], ["O", 0.6428, 0.5158, 0.3827], ["O", 0.4592, 0.4502, 0.2362], ["Sm", 0.7491, 0.4558, 0.9705], ["O", 0.0772, 0.4765, 0.7572], ["Sm", 0.2175, 0.7788, 0.015], ["O", 0.0045, 0.3743, 0.5244], ["Ge", 0.482, 0.8208, 0.2073], ["O", 0.4232, 0.779, 0.0734], ["Sm", 0.1531, 0.2906, 0.826], ["O", 0.8013, 0.05, 0.8235], ["Sm", 0.6632, 0.2677, 0.406], ["Sm", 0.2359, 0.7221, 0.7182], ["O", 0.1783, 0.752, 0.4407], ["O", 0.0187, 0.5888, 0.3863], ["O", 0.7906, 0.0733, 0.059], ["O", 0.9243, 0.1506, 0.2407], ["O", 0.211, 0.3217, 0.6201], ["O", 0.5524, 0.44, 0.9426], ["O", 0.3374, 0.7997, 0.8639], ["Sm", 0.1081, 0.9439, 0.5333], ["Sm", 0.67, 0.6807, 0.7647], ["O", 0.5645, 0.6929, 0.9226], ["O", 0.3124, 0.1543, 0.4856], ["O", 0.8301, 0.9048, 0.2337], ["Sm", 0.9163, 0.198, 0.5806], ["O", 0.3734, 0.8381, 0.3124], ["O", 0.3632, 0.3041, 0.8026], ["O", 0.1152, 0.7228, 0.8631], ["Ge", 0.1465, 0.0703, 0.0692], ["Ge", 0.2174, 0.8271, 0.312], ["Sm", 0.899, 0.1871, 0.9116], ["O", 0.5511, 0.1232, 0.4664], ["Ge", 0.436, 0.9234, 0.6474], ["O", 0.9633, 0.8246, 0.4375], ["O", 0.5381, 0.1995, 0.9569], ["Ge", 0.8316, 0.2663, 0.2002], ["O", 0.1682, 0.5736, 0.5628], ["O", 0.8561, 0.3206, 0.0599], ["O", 0.5208, 0.8302, 0.7415], ["O", 0.6435, 0.5096, 0.6935], ["O", 0.3021, 0.5887, 0.996], ["Sm", 0.4049, 0.0322, 0.3659], ["Sm", 0.9636, 0.654, 0.7762], ["Sm", 0.604, 0.0831, 0.8118], ["O", 0.4972, 0.3567, 0.4706], ["O", 0.6843, 0.2236, 0.2183], ["O", 0.2109, 0.4645, 0.1868], ["O", 0.4473, 0.1554, 0.2311], ["O", 0.9425, 0.0015, 0.6274], ["Ge", 0.0353, 0.689, 0.5055], ["Sm", 0.425, 0.2438, 0.617], ["Ge", 0.4552, 0.3227, 0.9226], ["O", 0.8228, 0.804, 0.7468], ["O", 0.1972, 0.9694, 0.358], ["O", 0.1125, 0.4038, 0.9672], ["O", 0.2471, 0.9616, 0.0444], ["O", 0.2166, 0.3518, 0.3824], ["O", 0.2874, 0.8879, 0.6293], ["O", 0.8085, 0.5965, 0.867], ["O", 0.0706, 0.7748, 0.636], ["O", 0.0781, 0.1402, 0.4968], ["O", 0.35, 0.3575, 0.0334], ["Ge", 0.828, 0.95, 0.7102], ["Ge", 0.68, 0.609, 0.2648], ["Ge", 0.4832, 0.4832, 0.3846], ["Sm", 0.2056, 0.5567, 0.3512], ["O", 0.7141, 0.8738, 0.4485], ["O", 0.6856, 0.9884, 0.6524], ["O", 0.771, 0.346, 0.5652], ["O", 0.7701, 0.1149, 0.4704], ["O", 0.9912, 0.2317, 0.7504], ["O", 0.8341, 0.3623, 0.3184], ["Ge", 0.187, 0.2428, 0.4812], ["Ge", 0.6552, 0.0092, 0.5013], ["O", 0.3816, 0.5805, 0.4296], ["Ge", 0.4808, 0.8232, 0.9098], ["O", 0.9185, 0.6155, 0.589], ["Sm", 0.4832, 0.5722, 0.0702], ["Sm", 0.8644, 0.4925, 0.4511], ["O", 0.505, 0.9205, 0.5114], ["O", 0.1906, 0.1729, 0.1682], ["O", 0.7991, 0.6793, 0.3286], ["O", 0.1879, 0.7257, 0.2054]]}, "structure_after_r2scan": {"lattice_angstrom": [[11.695, 0.067, -0.234], [0.067, 11.528, 0.204], [-0.234, 0.204, 11.702]], "sites_fractional": [["Ge", 0.2283, 0.475, 0.0176], ["Ge", 0.1187, 0.4484, 0.6047], ["Ge", 0.7017, 0.3638, 0.7056], ["Sm", 0.5754, 0.0932, 0.1157], ["Sm", 0.3111, 0.2993, 0.2223], ["O", 0.6013, 0.2513, 0.6954], ["O", 0.5449, 0.9523, 0.9477], ["Ge", 0.8293, 0.8306, 0.3624], ["O", 0.1223, 0.1482, 0.9457], ["O", 0.5415, 0.9378, 0.2311], ["O", 0.4557, 0.06, 0.6994], ["O", 0.5448, 0.6838, 0.2428], ["O", 0.6902, 0.5494, 0.1368], ["Ge", 0.8739, 0.0169, 0.1558], ["O", 0.7731, 0.315, 0.8364], ["O", 0.994, 0.0231, 0.0696], ["O", 0.6433, 0.512, 0.3814], ["O", 0.4693, 0.4399, 0.2352], ["Sm", 0.7491, 0.4442, 0.9828], ["O", 0.1137, 0.488, 0.746], ["Sm", 0.2152, 0.7851, 0.0176], ["O", 0.0101, 0.3779, 0.5303], ["Ge", 0.467, 0.8138, 0.2117], ["O", 0.4119, 0.772, 0.0795], ["Sm", 0.1682, 0.2975, 0.8279], ["O", 0.8174, 0.0428, 0.8215], ["Sm", 0.662, 0.2704, 0.4114], ["Sm", 0.2448, 0.7098, 0.7329], ["O", 0.1676, 0.7621, 0.432], ["O", 0.0121, 0.5975, 0.3836], ["O", 0.7648, 0.0635, 0.0598], ["O", 0.8988, 0.1232, 0.2577], ["O", 0.2186, 0.3224, 0.6077], ["O", 0.5497, 0.4384, 0.9501], ["O", 0.3335, 0.8224, 0.8696], ["Sm", 0.1126, 0.9401, 0.5327], ["Sm", 0.6724, 0.679, 0.7752], ["O", 0.56, 0.695, 0.9299], ["O", 0.3122, 0.1696, 0.4636], ["O", 0.8581, 0.8804, 0.2234], ["Sm", 0.9228, 0.1993, 0.5894], ["O", 0.3613, 0.8295, 0.3122], ["O", 0.3726, 0.3187, 0.7911], ["O", 0.1156, 0.7284, 0.8643], ["Ge", 0.1407, 0.0812, 0.0834], ["Ge", 0.2069, 0.837, 0.3039], ["Sm", 0.9184, 0.1745, 0.9225], ["O", 0.5509, 0.1177, 0.4625], ["Ge", 0.44, 0.9201, 0.6448], ["O", 0.9522, 0.8229, 0.4511], ["O", 0.5298, 0.199, 0.9496], ["Ge", 0.8279, 0.255, 0.2143], ["O", 0.1755, 0.5739, 0.5448], ["O", 0.863, 0.3045, 0.0767], ["O", 0.5134, 0.8211, 0.7452], ["O", 0.6482, 0.5043, 0.7081], ["O", 0.304, 0.5899, 0.957], ["Sm", 0.4008, 0.0271, 0.364], ["Sm", 0.9694, 0.6425, 0.7802], ["Sm", 0.619, 0.0839, 0.8155], ["O", 0.4962, 0.3602, 0.47], ["O", 0.6796, 0.2266, 0.2204], ["O", 0.2386, 0.4935, 0.1637], ["O", 0.4364, 0.1559, 0.2264], ["O", 0.9515, 0.9961, 0.6358], ["Ge", 0.0401, 0.687, 0.5053], ["Sm", 0.4245, 0.2451, 0.6125], ["Ge", 0.4532, 0.3272, 0.9187], ["O", 0.8332, 0.7969, 0.7513], ["O", 0.192, 0.9763, 0.352], ["O", 0.1066, 0.4174, 0.9617], ["O", 0.2264, 0.9585, 0.0971], ["O", 0.195, 0.3606, 0.3691], ["O", 0.2953, 0.8834, 0.6249], ["O", 0.8141, 0.5873, 0.8789], ["O", 0.0832, 0.7638, 0.6353], ["O", 0.0833, 0.1441, 0.5017], ["O", 0.339, 0.3526, 0.0172], ["Ge", 0.8382, 0.9436, 0.7121], ["Ge", 0.676, 0.6111, 0.2667], ["Ge", 0.4849, 0.4833, 0.3775], ["Sm", 0.198, 0.5671, 0.338], ["O", 0.7123, 0.8947, 0.4213], ["O", 0.6928, 0.9694, 0.6549], ["O", 0.7762, 0.3524, 0.5764], ["O", 0.7663, 0.1178, 0.4932], ["O", 0.9993, 0.2383, 0.7611], ["O", 0.8414, 0.3456, 0.3306], ["Ge", 0.1831, 0.2492, 0.4715], ["Ge", 0.6567, 0.0073, 0.5068], ["O", 0.382, 0.5794, 0.4106], ["Ge", 0.4798, 0.8256, 0.9043], ["O", 0.9327, 0.6088, 0.5906], ["Sm", 0.4771, 0.5706, 0.0731], ["Sm", 0.8629, 0.4955, 0.4512], ["O", 0.5127, 0.9136, 0.5167], ["O", 0.1674, 0.1864, 0.1793], ["O", 0.7874, 0.6826, 0.3388], ["O", 0.17, 0.7349, 0.2044]]}, "run_times": ["r²SCAN and HSE06 on the channel's crystal in our DFT code (4 atoms): 11 s on 16 vCPUs (Intel Xeon).", "melt, quench and vibrations of the glass with PET-MAD, 6 runs (99 atoms): 1,603 to 1,769 s each on 4 vCPUs (AMD EPYC).", "r²SCAN relaxation of the glass in our DFT code, 6 runs (99 atoms): 178 to 341 s each on 16 vCPUs (AMD EPYC, Intel Xeon).", "levels of the glass in our DFT code, once with HSE06 and twice with dielectric-dependent PBE0, 6 runs (99 atoms): 287 to 642 s each on 16 vCPUs (AMD EPYC, Intel Xeon).", "melt and quench of the insulator on the channel with PET-MAD, 10 runs (287 atoms): 807 to 1,542 s each on 16 vCPUs (AMD EPYC, Intel Xeon).", "r²SCAN relaxation of the stack in our DFT code, 10 runs (377 atoms): 390 to 853 s each on 16 vCPUs (AMD EPYC, Intel Xeon)."]}